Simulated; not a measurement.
{"formula": "Ti3Nb3Bi2", "space_group": "R32", "property": "magnetic moments under pressure", "method": {"name": "r²SCAN, from cells of slightly less and more volume with the shape and atoms relaxed, at 0 K", "program": "dft", "known_error": "In our tests of r²SCAN on three strongly magnetic metals, the net moment's fall with pressure was within 12% of the measured one in two of them, but three times too small in YFe₂, and in 29 crystals whose d ln m/d ln V was 1 or more, another meta-GGA found no magnetic order in half, and typically differed by a factor of two in the rest."}, "notes": ["The values leave out spin–orbit coupling."], "caution": "The crystal's structure or ground state is in some doubt; see the notes after the results.", "structure": {"cell": {"a": 7.554, "c": 9.172}, "sites": [["Ti", "9d", 0.7367, 0, 0], ["Nb", "9e", 0.2426, 0, 0.5], ["Bi", "6c", 0, 0, 0.2397]], "relaxed_in": "r²SCAN", "starting_structure": "a guess, made by putting other elements into another crystal's structure, and relaxing or resizing it with learned potentials"}, "values": {"log_moment_slope_with_log_volume": 2.7, "hydrostatic_bulk_modulus_GPa": 137}, "ground_state": {"method": "r²SCAN", "program": "dft", "energy_above_hull_meV_per_atom": 54, "magnetic_order": "ferromagnetic"}, "notes_on_the_results": {"notes": ["With 2% less and more volume (steps of 0.02 in ln V), and the shape and atoms relaxed, in the same magnetic order, the pressure changes by +2.85 and −2.61 GPa, which is a bulk modulus of 137 GPa. Each 1% of volume changes a by 0.31% and c by 0.38%.", "The integral of the spin density's size, which is 0.22 μB per atom, changes by −5.31% when squeezed and by +5.50% when stretched, so d ln m/d ln V is 2.70. The net moment changes by −0.063 and +0.063 μB per formula unit.", "The remaining notes are on the crystal's structure and ground state.", "DFT often gives a metal weak moments that the real one lacks, so this one's may not be real."]}, "run_times": {"this_property": ["r²SCAN relaxation in a fixed cell, 5 runs (8 atoms, 686 k-points, spin-polarised): from 25 s (2 steps) to 62 s (4 steps) on 16 vCPUs, summing to 3.6 min."]}}